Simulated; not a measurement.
{"material": "amorphous Zr₂Al₂O₇", "defect": "Rh in place of Al", "method": "These results are calculated by density functional theory, in the hybrid HSE06 unless a key names another functional. The film is modelled by 6 periodic cells, with no surface, which were chosen from 8 for a low energy and a wide gap. First the learned potential PET-MAD-S 1.6 quenched them from the melt at about 60 K/ps, with springs to keep hot anions from pairing. r²SCAN then aged each by keeping whichever of over 100 local disturbances lowered it, and r²SCAN+rVV10 relaxed it to zero stress. Plain r²SCAN then relaxed its atoms once more. Each site is a random Al atom of a cell. The film only relaxes about the defect, and isn't melted or annealed with it, so an impurity that was there during growth may be bonded otherwise. Our plane-wave PAW DFT code relaxed each charge at fixed volume and spin, first in r²SCAN (500 eV) from distorted starts and from the neighbouring charges' structures, and then in HSE06 (450 eV) from the best of those, at Γ. Spin–orbit coupling and zero-point motion are left out. Charged cells have Kumagai and Oba's correction, and vertical levels that of Gake et al., both in our own code, with the film's dielectric constants from perturbation theory in r²SCAN, at Γ in one to three of its cells.", "known_error": "In our tests, mostly on vacancies, H and main-group guests in oxides and nitrides, a site's thermodynamic level in HSE06 moved by 0.05 eV in VASP at the same structures (root mean square), by 0.2 in a cell four times as large, and by 0.2 with 60% more starts, which moved a mean of six sites by 0.1. Most hardly moved, and a few by 1 eV or more. Those starts moved HSE06's vertical levels by 0.4 eV, and formation energies in both HSE06 and r²SCAN by 0.2, apart from two sites in Si₃N₄. Where we compared them, HSE06's gaps of such cells lay from about 1.5 eV under measured ones (SiO₂ and AlN) to about 1 over (Nb₂O₅), so whether a level near an edge is in a real film's gap isn't settled.", "check_against_measurements": "In HSE06, eleven vertical levels in amorphous oxides were 0.9 eV from measured absorption, photoemission and detrapping energies (root mean square), which misses our bar of 0.6, though an absorption also has the attraction that these leave out. The error in a change was 1.2 eV, against 2.1 for predicting none. HSE06's thermodynamic levels in two silicate glasses failed against redox potentials in melts: under 80% of pairs were in order, and changes were worse than predicting none. A melt compensates each charge and these cells don't, and the errors follow the defect's charge, by about 1 eV for each unit.", "definitions": "A level is the Fermi level at which two relaxed charges are equal in energy, whatever barrier lies between them. A vertical level keeps the atoms of its first charge, and has no attraction between electron and hole. Each method's edges are its own highest filled and lowest empty levels of the same cell with nothing added. They can be tail states, and they and the film's own traps can lie on the miscoordinated atoms that a fast quench leaves. U is the level at which a charge gains an electron less that at which it loses one. It is given only at sites where every carrier is on or beside the defect, and the spin on the Rh changes in both steps with no bond between anions made or broken, so its mean needn't be the difference of the mean levels. A carrier counts as spread if under about half of it lies in a sphere of 15 atoms' volume. So small a cell can't hold a shallow, hydrogen-like state. A state with no unpaired electron is spin-restricted. Each method has its own state of each charge, which is the lowest that it found, except that one with a spread carrier has to be 0.7 eV lower to count, and one with a carrier trapped elsewhere 0.5 eV. Charges that weren't tried can be lower, as the film itself can trap further carriers. A bond is any contact within 0.45 Å of the covalent radii's sum that no third atom bridges at over 80°. Formation energies have the Fermi level at the method's own valence edge, and exchange atoms with fcc Rh and fcc Al. They leave out what the glass itself gained, where undoing the defect shows a gain. If the Rh held all the change, its formal valence would be the charge plus 3. An atom's spin or share is that in its Voronoi cell.", "charges_tried": ["+1", "0", "−1", "−2"], "site": "3 of 6", "place_angstrom": [2.36, 6.04, 5.57], "bonds_of_the_Al_that_was_there_in_r2scan": "O at 1.80, O at 1.81, O at 1.86, O at 1.88, O at 1.96 Å", "the_host_cells_atoms_by_number_of_bonds_in_r2scan": {"Al": {"4": 6, "5": 11, "6": 3}, "O": {"2": 1, "3": 41, "4": 27, "5": 1}, "Zr": {"6": 5, "7": 9, "8": 6}}, "structure_before_relaxing_made_from_the_r2scan_host": {"lattice_angstrom": [[10.714, -0.112, -0.117], [-0.111, 10.955, 0.181], [-0.117, 0.184, 10.579]], "positions_angstrom": {"Al1": [8.22, 5.97, 4.53], "Al2": [-0.12, 9.54, 8.45], "Al3": [1.67, 11.92, 8.99], "Al4": [3.03, 5.37, 9.95], "Al5": [3.88, 1.42, 3.73], "Al6": [2.24, 8.37, 7.06], "Al7": [3.09, 9.42, 4.25], "Al8": [5.32, 5.04, 1.35], "Al9": [0.44, 10.5, 5.94], "Al10": [8.19, 6.18, 1.5], "Al11": [6.21, 10.92, 4.42], "Al12": [10.07, 7.25, 6.2], "Al13": [9.05, 4.87, 7.51], "Al14": [2.43, 8.72, 9.98], "Al15": [0.48, 9.7, 2.77], "Al16": [6.4, 0.67, 9.99], "Al17": [9.58, 0.92, 4.0], "Al18": [8.04, 8.99, 10.18], "Al19": [10.27, 1.46, 7.39], "O20": [3.46, 7.43, 6.14], "O21": [1.35, 4.75, 6.34], "O22": [5.18, 2.95, 7.46], "O23": [4.55, 4.38, 10.53], "O24": [7.58, 3.0, 1.59], "O25": [10.49, 10.19, 4.18], "O26": [0.03, 1.33, 9.42], "O27": [7.52, 8.66, 8.51], "O28": [3.18, 10.85, 3.2], "O29": [9.52, 5.05, 0.88], "O30": [9.71, 9.64, 9.77], "O31": [1.08, 7.31, 6.11], "O32": [3.54, 7.08, 9.63], "O33": [7.69, 10.77, 10.78], "O34": [8.66, 0.64, 7.5], "O35": [5.28, 4.23, 2.88], "O36": [8.04, 10.95, 4.48], "O37": [4.25, 8.09, 3.63], "O38": [9.62, 4.55, 9.16], "O39": [3.62, 9.01, 1.01], "O40": [9.45, 2.41, 0.06], "O41": [1.24, 5.3, 9.75], "O42": [9.86, 9.13, 6.68], "O43": [9.32, 5.28, 5.77], "O44": [4.66, 10.03, 5.07], "O45": [3.22, 2.28, 2.34], "O46": [9.79, 1.19, 2.27], "O47": [10.56, 1.17, 5.52], "O48": [6.85, 3.41, 5.56], "O49": [5.54, 9.14, 7.09], "O50": [0.85, 3.25, 1.36], "O51": [8.86, 7.26, 0.18], "O52": [2.43, 5.87, 3.78], "O53": [8.99, 2.66, 4.07], "O54": [9.31, 3.02, 7.04], "O55": [4.94, 0.8, 0.14], "O56": [1.74, 8.62, 3.27], "O57": [7.41, 7.53, 2.46], "O58": [2.77, 5.2, 1.28], "O59": [2.07, 10.51, 10.01], "O60": [8.18, 5.06, 3.06], "O61": [6.55, 6.13, 5.12], "O62": [6.73, 2.38, 9.48], "O63": [6.9, 5.35, 0.56], "O64": [1.14, 8.31, 8.6], "O65": [1.11, 2.54, 7.71], "O66": [3.78, 1.5, 5.49], "O67": [9.22, 7.45, 4.58], "O68": [6.28, -2.27, 10.36], "O69": [6.42, 0.61, 5.99], "O70": [7.17, 8.8, 5.33], "O71": [0.19, 4.42, 3.54], "O72": [3.35, 1.3, 7.99], "O73": [9.58, 9.36, 1.94], "O74": [1.88, 2.93, 4.71], "O75": [3.47, 9.21, 8.28], "O76": [1.38, 7.54, 0.54], "O77": [9.65, 6.64, 7.86], "O78": [4.77, 6.65, 1.66], "O79": [1.06, -0.05, 1.41], "O80": [2.39, 2.13, 10.19], "O81": [5.61, 6.62, 7.51], "O82": [6.43, 9.87, 2.97], "O83": [0.66, 10.96, 7.73], "O84": [7.36, 4.45, 8.02], "O85": [3.86, 4.81, 5.86], "O86": [3.2, 4.16, 8.53], "O87": [5.94, 11.2, 8.5], "O88": [2.13, 9.81, 5.86], "O89": [5.67, 1.46, 3.52], "Zr90": [3.04, 0.32, 0.98], "Zr91": [10.71, 3.5, 5.26], "Zr92": [9.77, 0.45, 11.0], "Zr93": [5.72, 4.83, 6.61], "Zr94": [4.5, 0.0, 6.83], "Zr95": [7.2, 2.18, 7.24], "Zr96": [2.76, 7.1, 2.16], "Zr97": [7.54, 9.91, 7.02], "Zr98": [5.23, 8.06, 8.8], "Zr99": [9.63, 3.32, 2.13], "Zr100": [2.14, 3.94, 2.8], "Zr101": [8.36, 9.04, 3.54], "Zr102": [10.45, 6.58, 9.86], "Zr103": [5.53, 8.5, 1.83], "Zr104": [5.37, 7.84, 5.46], "Zr105": [7.83, 4.01, 10.19], "Zr106": [4.36, 2.7, 9.4], "Zr107": [0.49, 3.38, 9.95], "Zr108": [6.79, 3.18, 3.46], "Zr109": [2.87, 3.12, 6.61], "Rh110": [2.36, 6.04, 5.57]}}, "gap_in_hse06_ev": 5.06, "gap_in_r2scan_ev": 3.94, "levels": [{"charges": "+1/0", "above_valence_edge_in_hse06_ev": 1.64, "below_conduction_edge_in_hse06_ev": 3.42, "above_valence_edge_in_r2scan_ev": 1.13}, {"charges": "0/−1", "above_valence_edge_in_hse06_ev": 2.47, "below_conduction_edge_in_hse06_ev": 2.6, "above_valence_edge_in_r2scan_ev": 1.84}, {"charges": "−1/−2", "above_valence_edge_in_hse06_ev": 3.87, "below_conduction_edge_in_hse06_ev": 1.19, "above_valence_edge_in_r2scan_ev": 3.1}], "vertical_levels": [{"from_charge": "+1", "to_charge": "0", "above_valence_edge_in_hse06_ev": 2.84, "below_conduction_edge_in_hse06_ev": 2.22}, {"from_charge": "0", "to_charge": "+1", "above_valence_edge_in_hse06_ev": 0.53, "below_conduction_edge_in_hse06_ev": 4.53}, {"from_charge": "0", "to_charge": "−1", "above_valence_edge_in_hse06_ev": 3.95, "below_conduction_edge_in_hse06_ev": 1.11}, {"from_charge": "−1", "to_charge": "0", "above_valence_edge_in_hse06_ev": 1.18, "below_conduction_edge_in_hse06_ev": 3.88}, {"from_charge": "−1", "to_charge": "−2", "above_valence_edge_in_hse06_ev": 4.84, "below_conduction_edge_in_hse06_ev": 0.22}, {"from_charge": "−2", "to_charge": "−1", "above_valence_edge_in_hse06_ev": 2.88, "below_conduction_edge_in_hse06_ev": 2.18}], "u_by_charge_in_hse06_ev": {"0": 0.82, "−1": 1.41}, "states_in_hse06": [{"charge": "+1", "unpaired_electrons": 1, "carriers": "on or beside the defect", "lowest_of_the_charges_tried_at_fermi_levels": "below 1.64 eV", "formation_energy_in_r2scan_ev": 6.34, "correction_included_in_hse06_ev": 0.27, "bonds_of_the_added_Rh": "O at 1.86, O at 1.87, O at 1.95, O at 1.97, O at 2.04 Å", "atoms_with_most_spin": [{"atom": "Rh110", "spin": 0.64}, {"atom": "O21", "spin": 0.12, "from_the_added_atom_angstrom": 1.9, "bonds": "Rh at 1.86, Zr at 2.11, Zr at 2.28 Å"}, {"atom": "O52", "spin": 0.11, "from_the_added_atom_angstrom": 1.9, "bonds": "Rh at 1.87, Zr at 2.16, Zr at 2.22 Å"}, {"atom": "O20", "spin": 0.1, "from_the_added_atom_angstrom": 2.0, "bonds": "Al at 1.81, Rh at 1.95, Zr at 2.09 Å"}], "other_minima": [{"uncorrected_energy_over_this_in_hse06_ev": 0.48, "unpaired_electrons": 3}], "unpaired_electrons_tried_in_either_method": [1, 3, 5], "starts": {"HSE06": 2, "r²SCAN": 12}, "largest_force_ev_per_angstrom": 0.045, "relaxed_positions_of_atoms_that_moved_over_0.15_angstrom": {"O20": [3.45, 7.61, 6.1]}}, {"charge": "0", "unpaired_electrons": 0, "carriers": "on or beside the defect", "lowest_of_the_charges_tried_at_fermi_levels": "above 1.64 eV and below 2.47 eV", "formation_energy_in_r2scan_ev": 7.47, "bonds_of_the_added_Rh": "O at 1.94, O at 1.96, O at 1.97, O at 2.06, O at 2.08 Å", "other_minima": [{"uncorrected_energy_over_this_in_hse06_ev": 0.22, "unpaired_electrons": 2}], "unpaired_electrons_tried_in_either_method": [0, 2, 4], "starts": {"HSE06": 2, "r²SCAN": 17}, "largest_force_ev_per_angstrom": 0.035, "relaxed_positions_of_atoms_that_moved_over_0.15_angstrom": {"O20": [3.38, 7.85, 5.81], "O21": [1.26, 4.64, 6.47], "O81": [5.38, 6.66, 7.36], "O85": [3.89, 4.67, 5.8], "O88": [2.08, 9.95, 5.88]}}, {"charge": "−1", "unpaired_electrons": 1, "carriers": "on or beside the defect", "lowest_of_the_charges_tried_at_fermi_levels": "above 2.47 eV and below 3.87 eV", "formation_energy_in_r2scan_ev": 9.31, "correction_included_in_hse06_ev": -0.1, "bonds_of_the_added_Rh": "O at 1.97, O at 2.00, O at 2.09, O at 2.09, O at 2.42 Å", "atoms_with_most_spin": [{"atom": "Rh110", "spin": 0.84}], "unpaired_electrons_tried_in_either_method": [1, 3], "starts": {"HSE06": 1, "r²SCAN": 14}, "largest_force_ev_per_angstrom": 0.032, "relaxed_positions_of_atoms_that_moved_over_0.15_angstrom": {"Al4": [2.88, 5.51, 9.78], "Al5": [3.93, 1.27, 3.72], "Al7": [3.12, 9.28, 4.32], "Al8": [5.17, 4.97, 1.22], "Al16": [6.4, 0.51, 9.94], "O20": [3.39, 7.87, 5.77], "O21": [1.28, 4.57, 6.53], "O23": [5.35, 3.88, 10.54], "O29": [9.59, 5.14, 0.99], "O31": [0.99, 7.43, 6.18], "O37": [4.35, 8.11, 3.51], "O38": [9.49, 4.56, 9.26], "O52": [2.55, 5.74, 3.43], "O58": [3.26, 4.96, 0.94], "O62": [6.85, 2.14, 9.31], "O65": [1.13, 2.51, 7.86], "O81": [5.38, 6.69, 7.42], "O85": [3.91, 4.61, 5.82], "O86": [3.42, 4.25, 8.64], "O87": [5.81, 10.79, 8.58], "O88": [2.09, 9.96, 5.86], "Zr98": [5.23, 8.22, 8.74], "Zr102": [10.33, 6.5, 9.95], "Zr105": [7.55, 3.89, 10.29], "Rh110": [2.38, 6.04, 5.82]}}, {"charge": "−2", "unpaired_electrons": 0, "carriers": "on or beside the defect", "lowest_of_the_charges_tried_at_fermi_levels": "above 3.87 eV", "formation_energy_in_r2scan_ev": 12.41, "correction_included_in_hse06_ev": 0.06, "bonds_of_the_added_Rh": "O at 2.01, O at 2.02, O at 2.08, O at 2.12 Å", "unpaired_electrons_tried_in_either_method": [0, 2, 4], "starts": {"HSE06": 1, "r²SCAN": 13}, "largest_force_ev_per_angstrom": 0.013, "relaxed_positions_of_atoms_that_moved_over_0.15_angstrom": {"Al4": [2.89, 5.52, 9.69], "Al5": [3.94, 1.24, 3.74], "Al7": [3.11, 9.26, 4.32], "Al8": [5.17, 4.97, 1.17], "Al16": [6.4, 0.49, 9.93], "O20": [3.41, 7.9, 5.74], "O21": [1.23, 4.57, 6.58], "O23": [5.4, 3.85, 10.5], "O31": [0.95, 7.49, 6.12], "O37": [4.37, 8.12, 3.49], "O52": [2.56, 5.69, 3.26], "O58": [3.32, 4.93, 0.83], "O62": [6.87, 2.1, 9.29], "O65": [1.13, 2.5, 7.89], "O81": [5.44, 6.7, 7.45], "O85": [3.92, 4.63, 5.84], "O86": [3.42, 4.22, 8.61], "O87": [5.77, 10.72, 8.61], "Zr96": [2.87, 7.09, 2.02], "Zr98": [5.24, 8.25, 8.74], "Zr105": [7.56, 3.87, 10.27], "Rh110": [2.41, 6.1, 6.03]}}]}